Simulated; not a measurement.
{"formula": "V2In", "space_group": "I4/mmm", "property": "relaxed structure and formation energy", "method": {"name": "r²SCAN", "program": "dft", "known_error": "On magnetic metals in our tests, it missed measured formation enthalpies by 0.08 eV per atom and volumes by 2% on average. Its competing phases and elements may have used one too. Put on one zero, their energies agreed within 0.13 meV per atom in nine of ten, but about one magnetic run in fifty ended in another state."}, "notes": ["A learned potential took the relaxation's first steps, and DFT finished it. No distortion of lower symmetry was looked for, except any that an order of spins or orbitals brings, so the crystal may be unstable against one.", "The hull is built from a list of measured and predicted phases of these elements, in the same method. Most of those were relaxed by a learned potential and then loosely by DFT, which in a few left the potential's cell as it was.", "In our tests the cohesive energies of 22 transition metals missed by 0.4 eV per atom on average, and a compound carries its elements' errors in proportion.", "The states at the Fermi level are averaged over about 0.1 eV.", "The formation energy is relative to bcc V and tetragonal In.", "r²SCAN can give a metal moments that are too large, or that the real one lacks, and can choose the wrong order."], "values": {"formation_energy_eV_per_atom": -0.028, "energy_above_hull_meV_per_atom": 22, "cohesive_energy_eV_per_atom": 3.94, "band_gap_eV": 0.0, "states_at_fermi_level_per_eV_per_atom": 1.11, "unenhanced_sommerfeld_coefficient_mJ_per_K2_per_mol_of_atoms": 2.61, "density_g_per_cm3": 7.34, "volume_Å3_per_atom": 16.35, "magnetic_order": "antiferromagnetic", "kind_of_order_is_decided_in_this_method": true, "net_moment_μB_per_formula_unit": 0.0, "dimensions_of_bonding": 3, "is_polar": false, "nearest_neighbours_Å": {"V–V": 2.58, "V–In": 2.88}, "neighbours": {"V": "8 V (4 at 2.58 and 4 at 3.24 Å) and 5 In (4 at 2.88 and 1 at 2.92 Å)", "In": "10 V (8 at 2.88 and 2 at 2.92 Å) and 4 In at 3.24 Å"}, "lowest_mixture_of_other_formulas": [{"formula": "V", "share_of_atoms": 0.533}, {"formula": "V2In5", "space_group": "P4/mbm", "share_of_atoms": 0.467, "formation_energy_eV_per_atom": -0.106, "structure_is_by_analogy": true}], "energy_above_that_mixture_meV_per_atom": 22}, "structure": {"cell": {"a": 3.242, "c": 9.335}, "sites": [["V", "4e", 0, 0, 0.3128], ["In", "2a", 0, 0, 0]], "relaxed_in": "r²SCAN", "before_relaxation": {"source": "a calculated one from the Alexandria database", "space_group": "I4/mmm", "cell": {"a": 3.206, "c": 9.458}, "sites": [["V", "4e", 0, 0, 0.3068], ["In", "2a", 0, 0, 0]]}}, "notes_on_the_results": {"notes": ["Learned potentials relaxed some other structures of this formula and put them higher, and DFT didn't calculate them. The nearest is in space group Fmmm, and is estimated to lie about 145 meV per atom higher.", "The relaxed crystal is itself among the listed phases, one from Alexandria."]}, "run_times": {"relaxation_and_ground_state": ["The learned potential PET-OMat, first guess at the structure, which DFT may not use (3 atoms): 8 s on 4 vCPUs (AMD EPYC).", "r²SCAN single point, 16 runs: from 4 s (3 atoms, 1,152 k-points, light settings) to 14 s (6 atoms, 432 k-points, spin-polarised, light settings) on 4 vCPUs (AMD EPYC), summing to 2.2 min.", "r²SCAN single point, 2 runs (6 atoms, 576 k-points, spin-polarised, light settings): 8 s each on 16 vCPUs (AMD EPYC).", "r²SCAN relaxation, 4 runs (3 atoms, 800 k-points): from 5 s (6 steps) to 17 s (spin-polarised, 7 steps) on 4 vCPUs (AMD EPYC), summing to 49 s.", "r²SCAN relaxation, 2 runs (3 atoms): 9 s (4,608 k-points, 5 steps) and 21 s (4,000 k-points, spin-polarised, 6 steps) on 16 vCPUs (AMD EPYC).", "r²SCAN single point with band energies (3 atoms, 4,000 k-points, bands at 348 k-points, spin-polarised): 28 s on 4 vCPUs (AMD EPYC).", "Together these used 27 vCPU-minutes."]}}